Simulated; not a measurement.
{"title": "Cl* + H* → HCl(g), at the two atoms of one dimer (Si–Cl and Ge–H) on Si(001)-2×1", "sort": "recombinative desorption", "process": "epitaxy on Si from the vapour, or its doping, pretreatment or contamination", "equation": "Cl* + H* → HCl(g)", "surface": "Si(001)-2×1: rows of dimers, eight to a cell. It is clean but for the reacting site. The site is the two atoms of one dimer (Si and Ge), of which the first bears Cl and the second H. In the equation, * marks a group on the surface.", "series": [{"series": "recombinative desorption, as the reaction changes (crystal: Si; face: (001)-2×1; cover of the other sites: none; site: the two atoms of one dimer; site's atoms: Si and Ge)", "what_changes": "the reaction", "here": "Cl* + H* → HCl(g), at the two atoms of one dimer (Si–Cl and Ge–H)"}, {"series": "recombinative desorption, as the site's atoms change (reaction: Cl* + H* → HCl(g); crystal: Si; face: (001)-2×1; cover of the other sites: none; site: the two atoms of one dimer)", "what_changes": "the site's atoms", "here": "at the two atoms of one dimer (Si–Cl and Ge–H)"}, {"series": "recombinative desorption, as the crystal changes (reaction: Cl* + H* → HCl(g); face: (001)-2×1; cover of the other sites: none; strain: that of growth on Si; at the two atoms of one dimer (Si–Cl and Ge–H))", "what_changes": "the crystal", "here": "Si"}, {"series": "recombinative desorption, as the face changes (reaction: Cl* + H* → HCl(g); crystal: Si; cover of the other sites: none; site's atoms: Si and Ge)", "what_changes": "the face", "here": "(001)-2×1, at the two atoms of one dimer (Si–Cl and Ge–H)"}, {"series": "recombinative desorption, as the cover of the other sites changes (reaction: Cl* + H* → HCl(g); crystal: Si; face: (001)-2×1; at the two atoms of one dimer (Si–Cl and Ge–H))", "what_changes": "the cover of the other sites", "here": "none"}, {"series": "recombinative desorption, as the site changes (reaction: Cl* + H* → HCl(g); crystal: Si; face: (001)-2×1; cover of the other sites: none; site's atoms: Si and Ge)", "what_changes": "the site", "here": "at the two atoms of one dimer (Si–Cl and Ge–H)"}], "method": {"slab": "The slab has 7 atomic layers, and was built at the bulk's r²SCAN+rVV10 lattice constants. Its lowest two layers are held, as is the underside's ending of H. The top's reconstruction and cover were chosen, and weren't tested against others. For this record DFT relaxed all but the 64 held atoms of the slab's 146 (GeSi₁₁₁H₃₃Cl), in a periodic cell of 15.37 by 15.37 Å at 90° (2.36 nm²) that is 25 Å high.", "dft": "Plane-wave PAW DFT in our DFT code, with a cutoff of 510 eV (around which the plane waves fade out), the single k-point (0.25, 0.25), Gaussian smearing of 0.02 eV and a dipole correction. Each gas is one molecule in a box, at the same cutoff. Structures were converged on r²SCAN+rVV10's own forces, to 0.03 eV/Å unless a doubt says otherwise, by our optimiser, in which a learned potential only chooses the next point. Each energy is then a single point with a search for lower electronic states, magnetic ones included. The values in HSE06-D3(BJ), rev-vdW-DF2 and RPBE are such single points on r²SCAN+rVV10's structures, and not those methods' own minima or saddles. RPBE has no dispersion term, so can put a state that dispersion binds, as it does a large adsorbed molecule, far too high.", "search": "Paths were searched with the potential PET-MAD (PET-MAD-S 1.6, learned from r²SCAN without spin), with D3(BJ) added. From 3 choices of reacting atoms it relaxed 189 poses with the bonds half made, tried to climb from 4 of them to saddles, and drove the bonds from 20 other starts, and found 15 paths, repeats included. 2 of the lowest paths were then tried in DFT. The record gives one that runs downhill from the gas if there is one, and otherwise the lowest, preferring those without side reactions. A lower path, or another reaction altogether, may exist.", "zero_point_terms": "They are harmonic, from the vibrations of 8 atoms at and around the reacting bonds, with all the others held. Each is for r²SCAN+rVV10's own states, and needn't suit a method whose value is between others."}, "known_errors": ["This sort of step missed our check against measurements. Against 6 measured barriers to the desorption of H₂ from Si, Ge and diamond, and of HCl and HBr from Ge, with zero-point terms added and the lowest of our mechanisms for each, r²SCAN+rVV10 was off by 0.33 eV on average (15% of their mean size), and too high in 4. On the same structures the error was 0.34 eV (15%) in HSE06-D3(BJ), 0.43 eV (19%) in rev-vdW-DF2, 0.49 eV (21%) in RPBE. Of 8 differences over 0.3 eV between those cases, r²SCAN+rVV10 had the right sign in 8, and was off by 0.63 eV (39%) on average. Most of the references rest on desorption peaks with an assumed prefactor, and are uncertain by about 15%. The largest misses, on diamond, are each for one mechanism. ", "In 94 random steps of this kind, a second search with two to four times the tries found a path more than 0.1 eV lower, or one with no barrier, in 6, where barriers averaged 1.0 eV. Six slower ones hadn't ended, and neither search can find a mechanism that wasn't among its routes.", "On our structures, mostly of non-metals, VASP's single points repeated 133 of r²SCAN+rVV10's barriers to 0.008 eV on average (1% of their mean size), and 159 reaction energies to 0.012 eV (1%). A finer k-mesh moved such values by under 0.01 eV on average (under 1%), and by 0.17 eV at most.", "Energies are electronic ones, extrapolated to no smearing, with no zero-point, thermal or entropy terms and no spin–orbit coupling. They hold for this slab and coverage, and the slab's size wasn't varied for this case."], "doubts": ["Some of these results are doubtful; see the notes after them."], "reacting_bonds": {"site_and_mechanism": "the two groups join and leave", "bonds_to_form": ["Cl146–H145"], "bonds_to_break": ["Ge12–H145"], "bonds_free_to_break_or_stay": ["Si11–Cl146"]}, "outcome": "No saddle was found. The atoms were dragged into the product's bonding, and fell out of it when they were let go. So as far as it was followed, the step needs only the rise to the products apart. The rest of the way to the gas wasn't calculated.", "values": [{"quantity": "rise with no saddle", "definition": "The energy of the products apart less that of the surface before the step. r²SCAN+rVV10 found no saddle on the way. The other methods didn't test for one.", "eV": {"r²SCAN+rVV10": 2.49, "HSE06-D3(BJ)": 2.42, "rev-vdW-DF2": 2.16, "RPBE": 1.82}, "agreement": "The slab's 3 methods with dispersion span 0.33 eV, or 13% of r²SCAN+rVV10's value.", "zero_point_term_to_add_eV": {"r²SCAN+rVV10": -0.07}}, {"quantity": "reaction energy", "definition": "The energy of the products apart less that of the surface before the step. It's negative where the step releases energy. The surface after is the lowest of 3 relaxed forms.", "eV": {"r²SCAN+rVV10": 2.49, "HSE06-D3(BJ)": 2.42, "rev-vdW-DF2": 2.16, "RPBE": 1.82}, "agreement": "The slab's 3 methods with dispersion agree on the sign, and span 0.33 eV, or 13% of r²SCAN+rVV10's value. RPBE, without dispersion, has the same sign as r²SCAN+rVV10.", "zero_point_term_to_add_eV": {"r²SCAN+rVV10": -0.07}}], "notes": ["HSE06-D3(BJ)'s values are less sure, since the program warned of the surface before the step and the surface after the step (dispersion reference change)."], "states": {"about": "All of these are r²SCAN+rVV10's, unless a key names another method. An atom's number is its place in the cell, and a bonded neighbour is any atom within about 1.3 times the sum of the covalent radii, which at a saddle can be a mere contact. Energies count from the surface before the step, with any arriving gas far away. Stiff vibrations are the harmonic ones above 1300 cm⁻¹, of the atoms around the reacting bonds alone. Bader's charges are left out where their basins were doubtful, and on a slab with covalent bonds between like atoms, where their signs can mislead. Löwdin's are on another scale, and are too positive by the electrons that their orbitals miss, as their mean shows. A slab's gap and edges are those of the whole thin slab at its k-points, surface states and underside included, so they aren't the material's own. Those points omit Γ, so they can overstate even the slab's gap, and serve only to compare states. Where a molecule has no bound empty level, its LUMO is a state of its box. The dipole is the whole cell's, and is positive where its positive end is on top.", "in_order": [{"state": "the surface before the step", "is": "a minimum", "energy_eV": 0.0, "lengths_Å": {"Cl146–H145": 3.77, "Ge12–H145": 1.53, "Si11–Cl146": 2.08}, "stiff_vibrations_per_cm": [2074], "bonded_neighbours_Å": {"Si11": "Cl146 2.08, Si23 2.36, Si27 2.36, Ge12 2.44", "Ge12": "H145 1.53, Si24 2.40, Si28 2.40, Si11 2.44", "H145": "Ge12 1.53", "Cl146": "Si11 2.08"}, "loewdin_charges_e": {"Si11": 0.41, "Ge12": 0.02, "H145": 0.0, "Cl146": -0.23, "mean of all atoms": 0.04}, "gap_eV": {"r²SCAN+rVV10": 0.64, "HSE06-D3(BJ)": 1.02}, "band_edges_from_the_vacuum_eV": {"r²SCAN+rVV10": {"highest_filled": -5.41, "lowest_empty": -4.76}, "HSE06-D3(BJ)": {"highest_filled": -5.58, "lowest_empty": -4.56}}, "dipole_e_Å": -0.38}, {"state": "the path's start", "is": "a minimum", "energy_eV": 0.0, "lengths_Å": {"Cl146–H145": 3.8, "Ge12–H145": 1.53, "Si11–Cl146": 2.08}}, {"state": "the path's end", "is": "no minimum, but the point to which the atoms were dragged", "energy_eV": 2.55, "lengths_Å": {"Cl146–H145": 1.28, "Ge12–H145": 3.31, "Si11–Cl146": 4.2}}, {"state": "the surface after the step", "is": "a minimum", "bonded_neighbours_Å": {"Si11": "Si27 2.33, Si23 2.33, Ge12 2.45", "Ge12": "Si11 2.45, Si24 2.47, Si28 2.47"}, "loewdin_charges_e": {"Si11": 0.27, "Ge12": -0.16, "mean of all atoms": 0.04}, "gap_eV": {"r²SCAN+rVV10": 0.59, "HSE06-D3(BJ)": 0.97}, "band_edges_from_the_vacuum_eV": {"r²SCAN+rVV10": {"highest_filled": -5.33, "lowest_empty": -4.74}, "HSE06-D3(BJ)": {"highest_filled": -5.49, "lowest_empty": -4.53}}, "dipole_e_Å": -0.3}, {"state": "the leaving gas", "is": "a molecule of HCl", "lengths_Å": {"Cl146–H145": 1.28}, "stiff_vibrations_per_cm": [2972], "bonded_neighbours_Å": {"H145": "Cl146 1.28", "Cl146": "H145 1.28"}, "loewdin_charges_e": {"H145": 0.28, "Cl146": -0.19, "mean of all atoms": 0.05}, "homo_lumo_gap_eV": {"r²SCAN+rVV10": 7.77, "HSE06-D3(BJ)": 8.29}}]}, "structures": {"about": "Positions in Å of the reacting groups and the atoms that hold them, with the vacuum along +z. The slab is periodic in its plane, so two bonded atoms may be printed a cell apart. The minima and saddles are r²SCAN+rVV10's.", "the path's start": "Si11 8.44 7.69 14.98; Ge12 10.89 7.69 15.02; Si23 7.79 5.79 13.74; Si24 11.42 5.69 13.80; Si27 7.79 9.58 13.74; Si28 11.42 9.69 13.80; H145 11.36 7.69 16.47; Cl146 7.59 7.69 16.87", "the surface after the step": "Si11 8.65 7.69 14.56; Ge12 10.95 7.69 15.41; Si23 7.78 5.67 13.80; Si24 11.44 5.87 13.81; Si27 7.78 9.70 13.80; Si28 11.44 9.51 13.81"}, "notes_on_the_results": {"doubts": ["Another proposed path, which might be lower, came to nothing in DFT. The path has a hump, at which no saddle was found."]}, "run_times": ["relaxations with the learned potential PET-MAD and D3(BJ) (146 atoms): 68 s on 8 vCPUs (AMD EPYC).", "r²SCAN+rVV10 relaxation in our DFT code, with the learned potential PET-MAD choosing the steps, 6 runs (144 to 146 atoms): 46 to 329 s each on 16 vCPUs (AMD EPYC).", "r²SCAN+rVV10 single point in our DFT code, with a search for lower electronic states, 9 runs (144 to 146 atoms): 107 to 307 s each on 16 vCPUs (AMD EPYC).", "search for the step's paths with the learned potential PET-MAD and D3(BJ) (146 atoms): 3,235 s on 16 vCPUs (AMD EPYC).", "r²SCAN+rVV10 search for saddles and their ends in our DFT code, with the learned potential PET-MAD choosing the steps (146 atoms): 11,145 s on 16 vCPUs (AMD EPYC).", "r²SCAN+rVV10 relaxation of a molecule in our DFT code, with the learned potential PET-MAD choosing the steps (2 atoms): 24 s on 8 vCPUs (AMD EPYC).", "r²SCAN+rVV10 single point of a molecule in our DFT code, with a search for lower electronic states (2 atoms): 20 s on 8 vCPUs (Intel Xeon).", "rev-vdW-DF2 single point of a molecule in our DFT code, with a search for lower electronic states (2 atoms): 13 s on 8 vCPUs (Intel Xeon).", "RPBE single point of a molecule in our DFT code, with a search for lower electronic states (2 atoms): 7 s on 8 vCPUs (Intel Xeon).", "HSE06-D3(BJ) single point of a molecule in our DFT code, with a search for lower electronic states (2 atoms): 13 s on 8 vCPUs (Intel Xeon).", "rev-vdW-DF2 single point in our DFT code, with a search for lower electronic states, 2 runs (144 to 146 atoms): 82 to 87 s each on 16 vCPUs (AMD EPYC).", "RPBE single point in our DFT code, with a search for lower electronic states, 2 runs (144 to 146 atoms): 58 to 65 s each on 16 vCPUs (AMD EPYC).", "HSE06-D3(BJ) single point in our DFT code, with a search for lower electronic states, 2 runs (144 to 146 atoms): 19 to 21 s each on one H200.", "r²SCAN+rVV10 force constants by finite differences in our DFT code, 2 runs (144 to 146 atoms): 362 to 657 s each on 16 vCPUs (AMD EPYC).", "r²SCAN+rVV10 force constants by finite differences in our DFT code (2 atoms): 28 s on 8 vCPUs (Intel Xeon)."]}